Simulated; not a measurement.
{"formula": "BaPdIn3", "space_group": "Cmcm", "property": "Bader charges", "method": {"name": "r²SCAN, with Bader's analysis of the density", "program": "our DFT code", "known_error": "In our tests on over 100 crystals, our DFT code's and VASP's mean charges of an element differed by 0.01 e in the median, and by about 0.3 e at most, in perchlorates, where our DFT code's match a calculation with all the electrons."}, "notes": ["Sites are numbered by element in the order of the structure's list, and are given only where an element's atoms differ by 0.05 e or more.", "A Bader charge is not an oxidation state: in a salt it's usually smaller, and in an alloy it also counts how the atoms share the space.", "Our own script averages the atoms' charges, and gives any maximum of the density on a bond between two like atoms of a non-metal or metalloid to those atoms.", "Electrons between the atoms, as in an electride, count as an atom's unless the density has a maximum there."], "values": {"mean_charges_e": {"Ba": 1.25, "Pd": -0.93, "In": -0.11}, "charges_of_unlike_sites_e": {"In1": -0.33, "In2": 0.0}, "mean_basin_volumes_Å3": {"Ba": 28.1, "Pd": 26.1, "In": 27.1}}, "structure": {"cell": {"a": 7.008, "b": 11.506, "c": 6.716}, "sites": [["Ba", "4c", 0, 0.2404, 0.25], ["Pd", "4c", 0, 0.8943, 0.25], ["In", "4c", 0, 0.6604, 0.25], ["In", "8e", 0.2546, 0, 0]], "relaxed_in": "r²SCAN", "starting_structure": "a calculated one from the Alexandria database"}, "ground_state": {"method": "r²SCAN", "program": "our DFT code", "energy_above_hull_meV_per_atom": 2, "magnetic_order": "none"}, "run_times": {"this_property": ["Our DFT code, r²SCAN single point with Bader charges (10 atoms, 300 k-points): 33 s on 4 vCPUs (AMD EPYC)."]}}